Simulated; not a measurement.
{"formula": "Mn(SO4)2", "space_group": "R3", "property": "refractive index and optical absorption", "method": {"name": "r²SCAN+U by independent particles, moved to HSE06's gap, without excitons, local fields, phonons or spin–orbit coupling", "program": "dft", "known_error": "We have no test on magnets, and in our tests on 54 other crystals with direct gaps over 1.2 eV, it missed the refractive index measured below the gap by 3% on average."}, "notes": ["The onsets share the error of HSE06's gap. In our tests on 44 magnetic insulators of 3d metals, HSE06 missed the measured gap, mostly an edge of absorption, by 0.7 eV on average, and was usually too wide.", "Coordinates of k are in the reciprocal axes of the conventional cell.", "The remaining notes are on the crystal's structure and ground state.", "In our tests on oxides, the gap in r²SCAN with a U missed measured ones by 0.5 eV on average, and was about as often too wide as too narrow.", "r²SCAN+U can choose the wrong magnetic order, or give one to a crystal that really has none."], "caution": "Some of these results are doubtful; see the notes after them.", "structure": {"cell": {"a": 7.958, "c": 22.226}, "sites": [["Mn", "3a", 0, 0, 0], ["Mn", "3a", 0, 0, 0.2018], ["Mn", "3a", 0, 0, 0.4939], ["S", "9b", 0.0082, 0.2835, 0.0993], ["S", "9b", 0.0439, 0.6706, 0.2646], ["O", "9b", 0.0693, 0.2179, 0.1543], ["O", "9b", 0.0424, 0.8228, 0.5403], ["O", "9b", 0.0321, 0.1997, 0.4362], ["O", "9b", 0.0905, 0.229, 0.0459], ["O", "9b", 0.0765, 0.5258, 0.4284], ["O", "9b", 0.1731, 0.7335, 0.9143], ["O", "9b", 0.1913, 0.7755, 0.3075], ["O", "9b", 0.1951, 0.7508, 0.616]], "relaxed_in": "r²SCAN+U (U = 1.7 eV on Mn)", "starting_structure": "a calculated one from the Materials Project"}, "values": {"refractive_index_at_long_wavelengths": 2.11, "electronic_permittivity": 4.45, "refractive_index_at_589_nm": 2.63, "birefringence_at_long_wavelengths": 0.036, "birefringence_at_589_nm": 0.002, "abbe_number": null, "onset_of_direct_absorption_at_1_per_μm_eV": 2.09, "onset_above_band_gap_eV": 0.12, "onset_of_direct_absorption_at_10_per_μm_eV": 2.29, "direct_absorption_at_589_nm_per_μm": 1.2, "efficiency_of_an_ideal_solar_cell_0.5_μm_thick_by_direct_absorption_percent": 19.3}, "ground_state": {"method": "r²SCAN+U", "program": "dft", "energy_above_hull_meV_per_atom": 47, "magnetic_order": "ferromagnetic"}, "notes_on_the_results": {"notes": ["Every transition is moved up by 1.05 eV, which makes the least direct gap 2.05 eV, as in HSE06. The band gap in HSE06 is 1.97 eV, and without a phonon or the flip of a spin nothing is absorbed between the two.", "The transition across r²SCAN+U's least direct gap, at the zone-boundary point k = (0, 0.5, 1), is forbidden or nearly so: its Kane energy 2|p|²/m is under 0.01 eV. No transition at that point up to 3.0 eV higher has a mean Kane energy of 1 eV.", "Up to 9 eV, the mean ε₂, smoothed by 0.1 eV, has 5 peaks, of which the lowest in energy and the most prominent are 4.9 at 2.5 eV, 3.3 at 3.2 eV, 3.9 at 4.0 eV and 3.5 at 5.0 eV.", "Light of 589 nm lies above the direct gap, so the index there is the real part of a complex one, which we haven't tested and which can change fast with the wavelength. The mean index doesn't rise from 656 nm to 486, where it is 2.40 and 2.18, so it has no Abbe number.", "Sunlight (AM1.5G) offers 15.3 mA/cm² above the band gap of 1.97 eV, of which a film 500 nm thick on a mirror, with no reflection at its front, absorbs 12.6 by direct transitions. With only the radiative loss of a perfect absorber with that gap, a film's efficiency would be 19.3%. That is as uncertain as the absorption near the edge.", "The shift exceeds the gap that it corrects, so the strength of the absorption near the edge is uncertain. Where that absorption is strong, the index is uncertain too, even at long wavelengths. In a magnet one shift for all transitions is crude, and those within an ion's own shell, which colour many such crystals, are missing.", "The remaining notes are on the crystal's structure and ground state.", "The crystal's relaxation moved far from the starting structure."]}, "run_times": {"this_property": ["HSE06 single point with band energies (33 atoms, 25 k-points, bands at 4 k-points, spin-polarised): 3.7 min on 16 vCPUs (Intel Xeon).", "r²SCAN+U single point with independent-particle optics (33 atoms, 100 k-points, 223 bands, k·p interpolation between the k-points, spin-polarised): 3.1 min on 16 vCPUs (Intel Xeon).", "r²SCAN+U single point with independent-particle optics (33 atoms, 100 k-points, 1 k-point for the optics, 57 empty bands, spin-polarised): 79 s on 16 vCPUs (Intel Xeon).", "Together these used 2.2 vCPU-hours."]}}